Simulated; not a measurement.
{"formula": "Rb3Ca2SnCl9", "space_group": "P-3m1", "property": "spin–orbit splittings at the band edges", "method": {"name": "r²SCAN with spin–orbit coupling", "program": "dft", "known_error": "In our tests on 11 semiconductors with no atom heavier than tellurium, r²SCAN's split-off energies were typically 5% under the measured ones (in Carrier and Wei, arXiv:cond-mat/0403409), while its gaps are usually too narrow, and its spin splittings have had only one test against measurement (Sakano et al., arXiv:1205.3005)."}, "notes": ["The bands, and so the gap, were made self-consistent with spin–orbit coupling, with no atom moved.", "The crystal has an inversion, which with time reversal keeps every level twofold, so no band's spins are split.", "The remaining notes are on the crystal's structure and ground state.", "The gap of a halide in r²SCAN+rVV10 is typically 25 to 35% too narrow, by our tests.", "With spin–orbit coupling a gap in r²SCAN+rVV10 is usually too narrow, so it needn't be nearer the real one than the gap without."], "structure": {"cell": {"a": 7.632, "c": 9.359}, "sites": [["Rb", "1a", 0, 0, 0], ["Rb", "2d", "1/3", "2/3", 0.3364], ["Ca", "2d", "1/3", "2/3", 0.8397], ["Sn", "1b", 0, 0, 0.5], ["Cl", "3e", 0.5, 0, 0], ["Cl", "6i", 0.17, 0.83, 0.6717]], "relaxed_in": "r²SCAN+rVV10", "starting_structure": "a calculated one from the Alexandria database"}, "values": {"r²SCAN_gap_without_the_coupling_eV": 4.12, "r²SCAN_gap_with_the_coupling_eV": 3.98, "valence_top_at": "H", "conduction_bottom_at": "A", "valence_spin_splitting_meV": 0, "valence_spin_splitting_coefficient_α_eV_Å": 0, "conduction_split_off_energy_eV": 0.37, "conduction_spin_splitting_meV": 0, "conduction_spin_splitting_coefficient_α_eV_Å": 0}, "ground_state": {"method": "r²SCAN+rVV10", "program": "dft", "energy_above_hull_meV_per_atom": 51, "magnetic_order": "none"}, "notes_on_the_results": {"notes": ["Without the coupling, the conduction edge at A has three levels within 235 meV. With it, the second pair of levels there lies 351 meV higher than the first, and the third 491 meV higher. That fits one threefold level which the crystal field has split, with a split-off energy of 367 meV, though the levels' orbitals weren't examined.", "Without the coupling, the valence edge isn't a threefold level that lies clear of the other bands, so it gets no split-off energy."]}, "run_times": {"this_property": ["r²SCAN single point, 2 runs (15 atoms): 13 s (18 k-points) and 21 s (100 k-points) on 4 vCPUs (Intel Xeon).", "r²SCAN single point with band energies, 2 runs (15 atoms, 18 k-points): 21 s (bands at 13 k-points) and 31 s (bands at 25 k-points) on 4 vCPUs (Intel Xeon).", "r²SCAN+SOC single point with band energies (15 atoms, 18 k-points, with a search for the band edges over many further k-points): 12 s on 16 vCPUs (Intel Xeon).", "Together these used 8.9 vCPU-minutes."]}}